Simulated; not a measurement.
{"formula": "ZnWO4", "space_group": "P2/c", "property": "shifts of the vibrations at Γ with pressure", "method": {"name": "harmonic modes at Γ, from force constants by perturbation theory in r²SCAN, in cells with 2% less and more volume, with the shape and atoms relaxed", "program": "The DFT code, with our own scripts for the modes and their slopes", "known_error": "In our tests on 14 insulators without moments, half of 62 measured slopes, all under 10 cm⁻¹ per GPa, were met within 0.4, and nine in ten within 1.1."}, "notes": ["A Grüneisen parameter is −d ln ν/d ln V, and a slope is that times the frequency over the bulk modulus, both at zero pressure and 0 K.", "In our tests, two codes' Grüneisen parameters differed by up to 0.15 for lines above 170 cm⁻¹, and mostly by up to 0.4 for those from 90 to 150, and none under 90 was compared. For a line near 90 cm⁻¹ that pressure softens fast, they were −5.9 and −4.4.", "Polar modes are taken at their transverse frequencies.", "The cell's angles change too, so the axes' changes needn't add up to the volume's.", "The values leave out spin–orbit coupling.", "The remaining notes are on the crystal's structure and ground state.", "In a wide-gap oxide of Ti, V, Nb, Ta, Mo or W, the gap in r²SCAN is typically 0 to 15% below the measured edge of absorption, by our tests."], "caution": "The crystal's structure or ground state is in some doubt; see the notes after the results.", "values": {"highest_mode_slope_cm-1_per_GPa": 3.7, "highest_mode_gruneisen_parameter": 0.66, "least_gruneisen_parameter_of_modes_from_50_cm-1": 0.26, "modes": [{"frequency_cm-1": 87, "symmetry": "Bg", "allowed_in": "Raman", "gruneisen_parameter": 3.5, "slope_cm-1_per_GPa": 1.9, "kinetic_energy_and_motion": "W 77%, Zn 16%"}, {"frequency_cm-1": 122, "symmetry": "Ag", "allowed_in": "Raman", "gruneisen_parameter": 1.9, "slope_cm-1_per_GPa": 1.5, "kinetic_energy_and_motion": "Zn 60%, W 36%"}, {"frequency_cm-1": 194, "symmetry": "Ag", "allowed_in": "Raman", "gruneisen_parameter": 3.1, "slope_cm-1_per_GPa": 3.8, "kinetic_energy_and_motion": "W 53%, Zn 38%"}, {"frequency_cm-1": 279, "symmetry": "Ag", "allowed_in": "Raman", "gruneisen_parameter": 0.79, "slope_cm-1_per_GPa": 1.4, "kinetic_energy_and_motion": "O 98%"}, {"frequency_cm-1": 321, "symmetry": "Au", "allowed_in": "infrared", "gruneisen_parameter": 0.26, "slope_cm-1_per_GPa": 0.5, "kinetic_energy_and_motion": "O 94%"}, {"frequency_cm-1": 344, "symmetry": "Ag", "allowed_in": "Raman", "gruneisen_parameter": 0.53, "slope_cm-1_per_GPa": 1.1, "kinetic_energy_and_motion": "O 98%"}, {"frequency_cm-1": 410, "symmetry": "Ag", "allowed_in": "Raman", "gruneisen_parameter": 0.63, "slope_cm-1_per_GPa": 1.6, "kinetic_energy_and_motion": "O 98%"}, {"frequency_cm-1": 542, "symmetry": "Ag", "allowed_in": "Raman", "gruneisen_parameter": 1.03, "slope_cm-1_per_GPa": 3.5, "kinetic_energy_and_motion": "O 100%; stretches W–O"}, {"frequency_cm-1": 708, "symmetry": "Ag", "allowed_in": "Raman", "gruneisen_parameter": 0.76, "slope_cm-1_per_GPa": 3.4, "kinetic_energy_and_motion": "O 97%; stretches W–O"}, {"frequency_cm-1": 901, "symmetry": "Ag", "allowed_in": "Raman", "gruneisen_parameter": 0.66, "slope_cm-1_per_GPa": 3.7, "kinetic_energy_and_motion": "O 97%; stretches W–O"}], "other_modes_as_cm-1_and_gruneisen_parameter": [[143, 1.9], [145, 2.8], [156, 4.6], [169, 0.7], [178, 2.37], [192, 0.4], [240, 0.56], [261, 0.41], [276, 1.21], [278, 0.38], [318, 0.55], [341, 0.67], [361, 1.65], [431, 1.01], [455, 1.71], [507, 1.03], [510, 1.4], [547, 0.78], [658, 0.95], [665, 0.98], [755, 0.68], [783, 0.85], [860, 0.57]], "bulk_modulus_GPa": 158, "percent_change_of_axes_for_1_percent_of_volume": {"a": 0.35, "b": 0.45, "c": 0.21}}, "measured": ["The measured highest Raman-active phonon that isn't an LO mode is 906 cm⁻¹, by Raman spectroscopy, on a single crystal (Krutyak et al., 2020).", "A measured frequency includes anharmonicity, which a harmonic one leaves out, and a mode that the measurement doesn't see can lie higher.", "Measured: bulk modulus 145 GPa (wolframite).", "Measured: bulk modulus 145 GPa (wolframite, powder, high-pressure x-ray diffraction)."], "structure": {"cell": {"a": 4.675, "b": 5.725, "c": 4.912, "beta": 90.57}, "sites": [["Zn", "2e", 0, 0.1797, 0.25], ["W", "2f", 0.5, 0.683, 0.25], ["O", "4g", 0.2438, 0.124, 0.5969], ["O", "4g", 0.2832, 0.394, 0.0635]], "relaxed_in": "r²SCAN", "starting_structure": "a measured one from the Crystallography Open Database"}, "ground_state": {"method": "r²SCAN", "program": "dft", "energy_above_hull_meV_per_atom": 0, "magnetic_order": "none"}, "notes_on_the_results": {"notes": ["This crystal's measured slopes, matched by symmetry and frequency, are from Errandonea et al. (arXiv:0809.0207). A measured slope is often that of a straight line over several GPa, which can differ much from the slope at zero pressure, and from one experiment to another.", "A separate calculation of its harmonic spectrum, by frozen waves, found no imaginary mode at its own wavevectors.", "The remaining notes are on the crystal's structure and ground state.", "Learned potentials relaxed some other structures of this formula and put them higher, and DFT didn't calculate them, so one may still be lower."]}, "run_times": {"this_property": ["r²SCAN relaxation in a fixed cell, 9 runs (12 atoms, 300 k-points): from 12 s (2 steps) to 2.3 min (7 steps) on 16 vCPUs, summing to 7.5 min.", "r²SCAN DFPT Γ-point phonons with their ground state, 3 runs (12 atoms, 72 k-points): 91 s to 2.6 min each on 16 vCPUs, summing to 6.0 min.", "Together these used 3.6 vCPU-hours."]}}